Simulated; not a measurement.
{"formula": "LaAuZn4", "space_group": "Cmcm", "property": "optical response and colour of a metal", "method": {"name": "r²SCAN", "program": "dft", "known_error": "In our tests on 21 metals, its reflectance near 633 nm missed the measured one by 4 percentage points in the median, but by 19 to 28 in copper, TiN and AuAl₂, and in an earlier test by 38 in VN."}, "notes": ["The spectrum is that of independent particles, without local fields or spin–orbit coupling. The free electrons' damping isn't calculated, but taken as 0.1 eV. The transitions between bands are smeared by 0.1 eV, and their lifetimes, which would smooth peaks and dips, are left out.", "A reflectance is a flat surface's at normal incidence, and the colour is that of its mirror reflection in daylight. They and ε are means over polarisations. The film is free-standing and has that mean ε, and the sunlight is AM1.5G. The sphere is far smaller than the wavelength, and a value for a range is a mean over photon energy.", "r²SCAN misplaces the f levels of La, so the transitions from or to them are unreliable.", "The lowest plasmon is taken as the first energy at which ε₁ rises through zero with an ε₂ under 2, or under 5 if that zero is sharp. The strongest peak of energy loss can lie far higher. Over 8 eV ε₁ often grazes zero, so the plasmon can be many eV wide, and another zero could have counted. Its energy hasn't been tested against measurement."], "structure": {"cell": {"a": 4.429, "b": 15.751, "c": 6.606}, "sites": [["La", "4c", 0, 0.3728, 0.25], ["Au", "4c", 0, 0.7291, 0.25], ["Zn", "4a", 0, 0, 0], ["Zn", "4c", 0, 0.5669, 0.25], ["Zn", "8f", 0, 0.1654, 0.0625]], "relaxed_in": "r²SCAN", "starting_structure": "a calculated one from the Alexandria database"}, "values": {"unscreened_plasma_energy_of_free_electrons_eV": 4.2, "least_unscreened_plasma_energy_over_polarisations_eV": 3.81, "polarisation_of_plasmon_and_onset": "along a", "lowest_plasmon_eV": 11.7, "interband_onset_eV": null, "reflectance_percent": {"450 nm": 60, "550 nm": 61, "633 nm": 69, "650 nm": 71}, "permittivity_at_633_nm": {"ε1": -12, "ε2": 14}, "interband_ε2": {"0.5 eV": 130, "0.75 eV": 70, "1 eV": 46, "1.25 eV": 42, "1.5 eV": 26, "2 eV": 13, "3 eV": 9.3, "5 eV": 5.9}, "plasmonic_quality_−ε1/ε2_at_633_nm": 0.88, "colour_CIELAB": {"L*": 83, "a*": 3, "b*": 3, "C*": 5}, "sunlight_absorbed_by_an_opaque_piece_percent": 30, "daylight_through_a_10_nm_film_percent": 29, "width_of_hyperbolic_range_eV": 0.0, "absorption_of_a_small_sphere_in_water_um2_per_um3": {"400 to 700 nm": 20, "700 to 1350 nm": 3.3}, "mean_interband_ε2_from_800_to_2500_nm": 57}, "ground_state": {"method": "r²SCAN", "program": "dft", "energy_above_hull_meV_per_atom": 108, "magnetic_order": "none"}, "notes_on_the_results": {"notes": ["The free electrons' plasma energy is 4.20 eV (4.8 along a, 3.8 along b and 3.9 along c). The plasmon is given for light polarised along a, where the crystal conducts best. With the transitions between bands, the lowest plasmon lies at 11.70 eV, where that polarisation's ε₁ rises through zero and ε₂, with the free electrons' part, is 0.93.", "For light polarised along a, the ε₂ of the transitions between bands is already over 1 at 0.3 eV, the lowest energy that is looked at, so no onset is given. A clear window, in which it stays under 1 just above the plasmon, is looked for only where the plasmon lies under 5 eV.", "At 633 nm, depending on the polarisation, it reflects 73% along a, 65% along b and 69% along c, a contrast of 8 points.", "The absorption of a small sphere of it in water has no strong, clear peak between 0.5 and 5 eV, but rises to 87 μm² per μm³ by 5 eV. The sphere's plasmon needs ε₁ near −3.5 and a small ε₂."]}, "run_times": {"this_property": ["r²SCAN single point with independent-particle optics (12 atoms, 320 k-points, 80-point k-mesh for the optics, 171 bands, k·p interpolation between the k-points): 2.3 min on 4 vCPUs (Intel Xeon)."]}}